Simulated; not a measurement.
{"formula": "NiCo2O6", "space_group": "Cmce", "property": "refractive index and optical absorption", "method": {"name": "r²SCAN+U+rVV10 by independent particles, moved to HSE06's gap, without excitons, local fields, phonons or spin–orbit coupling", "program": "dft", "known_error": "We have no test on magnets, and in our tests on 54 other crystals with direct gaps over 1.2 eV, it missed the refractive index measured below the gap by 3% on average."}, "notes": ["In a magnet one shift for all transitions is crude, and those within an ion's own shell, which colour many such crystals, are missing. Local fields would lower the index and the absorption most for light polarised perpendicular to its layers. In our tests on four layered semiconductors, that index less the one within the layers was 0.2 to 0.6 too high, so a large birefringence may be half the real one, and a small one many times too small or of the wrong sign.", "The onsets share the error of HSE06's gap. In our tests on 44 magnetic insulators of 3d metals, HSE06 missed the measured gap, mostly an edge of absorption, by 0.7 eV on average, and was usually too wide.", "Coordinates of k are in the reciprocal axes of the conventional cell.", "The remaining notes are on the crystal's structure and ground state.", "In our tests on oxides, the gap in r²SCAN with a U missed measured ones by 0.5 eV on average, and was about as often too wide as too narrow.", "r²SCAN+U+rVV10 can choose the wrong magnetic order, or give one to a crystal that really has none."], "caution": "Some of these results are doubtful; see the notes after them.", "structure": {"cell": {"a": 8.4, "b": 4.828, "c": 8.818}, "sites": [["Ni", "4a", 0, 0, 0], ["Co", "8d", 0.3334, 0, 0], ["O", "8f", 0, 0.1674, 0.3944], ["O", "16g", 0.166, 0.1657, 0.1057]], "relaxed_in": "r²SCAN+U+rVV10 (U = 2.4 eV on Ni and 2.3 eV on Co)", "starting_structure": "a calculated one from the Materials Project"}, "values": {"refractive_index_at_long_wavelengths": 2.9, "electronic_permittivity": 8.4, "refractive_index_at_589_nm": 3.31, "refractive_index_at_589_nm_by_polarisation": {"along a": 3.61, "along b": 3.54, "along c": 2.69}, "birefringence_at_long_wavelengths": 0.721, "birefringence_at_589_nm": 0.928, "abbe_number": null, "onset_of_direct_absorption_at_1_per_μm_eV": 2.47, "onset_above_band_gap_eV": 0.32, "onset_of_direct_absorption_at_10_per_μm_eV": 2.81, "direct_absorption_at_589_nm_per_μm": 0, "efficiency_of_an_ideal_solar_cell_0.5_μm_thick_by_direct_absorption_percent": 11.7}, "ground_state": {"method": "r²SCAN+U+rVV10", "program": "dft", "energy_above_hull_meV_per_atom": 188, "magnetic_order": "antiferromagnetic"}, "notes_on_the_results": {"notes": ["Every transition is moved up by 0.92 eV, which makes the least direct gap 2.37 eV, as in HSE06. The band gap in HSE06 is 2.15 eV, and without phonons nothing is absorbed between the two.", "The transition across r²SCAN+U+rVV10's least direct gap, at a point near k = (0.01, 0.48, 0.02), is weak: its Kane energy 2|p|²/m is 0.05 eV, as a mean over polarisations (0.00 along a, 0.14 along b and 0.00 along c). That is summed over the 2 transitions within about 0.03 eV of the lowest. The first transition at that point whose mean Kane energy is 1 eV or more lies 1.83 eV higher.", "Some polarisation reaches 1 per μm at 2.40 eV, and at 2.53 eV all of them do, a spread of 0.13 eV. By axis, it is first reached at 2.53 eV along a, 2.40 eV along b and 2.47 eV along c.", "Up to 9 eV, the mean ε₂, smoothed, has peaks of 18 at 3.7 eV and 13 at 4.9 eV.", "The mean index rises by 0.6032 from 656 to 486 nm, for an Abbe number of 3.8, which doesn't count, since the crystal absorbs at or near those wavelengths.", "Sunlight (AM1.5G) offers 11.5 mA/cm² above the band gap of 2.15 eV, of which a film 500 nm thick on a mirror, with no reflection at its front, absorbs 6.9 by direct transitions. With only the radiative loss of a perfect absorber with that gap, a film's efficiency would be 11.7%.", "If this gap lies between the filled and the empty d levels of Ni, HSE06 may overstate it, since in pyrite it sets such levels over 1 eV farther apart than GW does (Zhang and Jiang, 2021, Front. Chem. 9, 747972). The onsets would then be too high, and the index too low."]}, "run_times": {"this_property": ["HSE06 single point with band energies (18 atoms, 75 k-points, bands at 8 k-points, spin-polarised): 2.5 min on 16 vCPUs (AMD EPYC).", "r²SCAN+U+rVV10 single point with independent-particle optics, 2 runs (18 atoms, 256 k-points, spin-polarised): 1.7 min (1 k-point for the optics, 53 empty bands) and 14 min (74 empty bands) on 16 vCPUs (AMD EPYC).", "Together these used 4.8 vCPU-hours."]}}